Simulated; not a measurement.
{"series": "Core levels after a step on hydroxylated monoclinic ZrO₂(-111), with 4.5 bridging OH per nm²: a precursor of Si binds at O–H and loses NMe₂ as HNMe₂", "what_changes": "the rest of the precursor", "about": "These values are gathered from the members' own records, and the series may have further members that aren't given here. A pair of members is compared in the methods that have both. The methods disagree on it if two put it in opposite orders, each by more than any stated margin, and it's otherwise too close to tell if one is within that margin. Signs are counted likewise. A percentage is null where the mean size is within the margin. Agreement between methods doesn't show that they're right.", "quantities": [{"quantity": "Si 2p3/2 binding energy from the clean face's vacuum level, in eV", "methods_and_checks": ["Plane-wave PAW DFT in VASP 6.6.1, as the difference of total energies with and without a core hole, corrected on a surface for the hole's periodic images. Each functional takes the same structure, which r²SCAN+rVV10 in our DFT code relaxed, mostly from a learned potential's proposal. Each element's binding energies are tied to one measured line, so the functionals' agreement on their size shows little, and it's their changes between members that test them. The runs have a frozen core, and on our test molecules r²SCAN's 2p shifts of Al, Si, P and S were on average 6 to 7% larger than all-electron PySCF's, by up to 0.6 eV, and some metals' were off by as large a share or more. A small shift whose initial- and final-state parts nearly cancel can be off by a larger one. A member with unlike atoms of an element gives the sort that its note names. Unless the quantity names an element, that atom can be of another element from one member to the next, as the one that binds comes first. Outside metals each face has its own zero, its vacuum level, so a change of binding energy between faces includes that of their potentials, and spectra wouldn't show it as it stands. Members can differ in their site and coverage, and their own records have the known errors."], "members": [{"member": "SiH(NMe₂)₃", "note": "2p3/2 of Si in C4H13N2Si, bonded to H and 2 N, and to O of the surface; its sort is unchecked against measurements", "r²SCAN": 106.02, "HSE06": 106.08, "PBEsol": 105.92}, {"member": "SiMe₃(NMe₂)", "note": "2p3/2 of Si in C3H9Si, bonded to 3 C, and to O of the surface; its sort is unchecked against measurements", "r²SCAN": 105.45, "HSE06": 105.49, "PBEsol": 105.4}], "agreement": {"margin": 0.1, "all methods": {"on_each_member's_sign": {"agree": 2, "disagree": 0}, "on_each_pair's_order": {"agree": 1, "disagree": 0}}, "HSE06 against r²SCAN": {"on_each_member's_sign": {"agree": 2, "disagree": 0}, "on_each_pair's_order": {"agree": 1, "disagree": 0}, "mean_difference": 0.05, "mean_absolute_difference_as_percent_of_the_mean_size": 0.0, "mean_absolute_difference_in_changes_between_members_as_percent_of_their_mean_size": 3.5}, "PBEsol against r²SCAN": {"on_each_member's_sign": {"agree": 2, "disagree": 0}, "on_each_pair's_order": {"agree": 1, "disagree": 0}, "mean_difference": -0.075, "mean_absolute_difference_as_percent_of_the_mean_size": 0.1, "mean_absolute_difference_in_changes_between_members_as_percent_of_their_mean_size": 8.8}}}, {"quantity": "C 1s binding energy from the clean face's vacuum level, in eV", "methods_and_checks": ["Plane-wave PAW DFT in VASP 6.6.1, as the difference of total energies with and without a core hole, corrected on a surface for the hole's periodic images. Each functional takes the same structure, which r²SCAN+rVV10 in our DFT code relaxed, mostly from a learned potential's proposal. Each element's binding energies are tied to one measured line, so the functionals' agreement on their size shows little, and it's their changes between members that test them. The runs have a frozen core, and on our test molecules r²SCAN's 2p shifts of Al, Si, P and S were on average 6 to 7% larger than all-electron PySCF's, by up to 0.6 eV, and some metals' were off by as large a share or more. A small shift whose initial- and final-state parts nearly cancel can be off by a larger one. A member with unlike atoms of an element gives the sort that its note names. Unless the quantity names an element, that atom can be of another element from one member to the next, as the one that binds comes first. Outside metals each face has its own zero, its vacuum level, so a change of binding energy between faces includes that of their potentials, and spectra wouldn't show it as it stands. Members can differ in their site and coverage, and their own records have the known errors."], "members": [{"member": "SiH(NMe₂)₃", "note": "1s of C in C4H13N2Si, bonded to 3 H and N; its sort is unchecked against measurements", "r²SCAN": 290.83, "HSE06": 290.87, "PBEsol": 290.76}, {"member": "SiMe₃(NMe₂)", "note": "1s of C in C3H9Si, bonded to 3 H and Si; its sort is unchecked against measurements", "r²SCAN": 288.91, "HSE06": 288.95, "PBEsol": 288.92}], "agreement": {"margin": 0.1, "all methods": {"on_each_member's_sign": {"agree": 2, "disagree": 0}, "on_each_pair's_order": {"agree": 1, "disagree": 0}}, "HSE06 against r²SCAN": {"on_each_member's_sign": {"agree": 2, "disagree": 0}, "on_each_pair's_order": {"agree": 1, "disagree": 0}, "mean_difference": 0.04, "mean_absolute_difference_as_percent_of_the_mean_size": 0.0, "mean_absolute_difference_in_changes_between_members_as_percent_of_their_mean_size": 0.0}, "PBEsol against r²SCAN": {"on_each_member's_sign": {"agree": 2, "disagree": 0}, "on_each_pair's_order": {"agree": 1, "disagree": 0}, "mean_difference": -0.03, "mean_absolute_difference_as_percent_of_the_mean_size": 0.0, "mean_absolute_difference_in_changes_between_members_as_percent_of_their_mean_size": 4.2}}}, {"quantity": "shift from the substrate's own line, of a surface atom that the species has changed, in eV", "methods_and_checks": ["Plane-wave PAW DFT in VASP 6.6.1, as the difference of total energies with and without a core hole, corrected on a surface for the hole's periodic images. Each functional takes the same structure, which r²SCAN+rVV10 in our DFT code relaxed, mostly from a learned potential's proposal. Each element's binding energies are tied to one measured line, so the functionals' agreement on their size shows little, and it's their changes between members that test them. The runs have a frozen core, and on our test molecules r²SCAN's 2p shifts of Al, Si, P and S were on average 6 to 7% larger than all-electron PySCF's, by up to 0.6 eV, and some metals' were off by as large a share or more. A small shift whose initial- and final-state parts nearly cancel can be off by a larger one. A member with unlike atoms of an element gives the sort that its note names. Unless the quantity names an element, that atom can be of another element from one member to the next, as the one that binds comes first. Outside metals each face has its own zero, its vacuum level, so a change of binding energy between faces includes that of their potentials, and spectra wouldn't show it as it stands. Members can differ in their site and coverage, and their own records have the known errors."], "members": [{"member": "SiH(NMe₂)₃", "note": "3d5/2 of surface Zr bonded to 6 O, and to N of the species; its sort is unchecked against measurements", "r²SCAN": 0.26, "HSE06": 0.32, "PBEsol": 0.23}, {"member": "SiMe₃(NMe₂)", "note": "1s of surface O bonded to 2 Zr, and to Si of the species; its sort is unchecked against measurements", "r²SCAN": 0.72, "HSE06": 0.74, "PBEsol": 0.64}], "agreement": {"margin": 0.1, "all methods": {"on_each_member's_sign": {"agree": 2, "disagree": 0}, "on_each_pair's_order": {"agree": 1, "disagree": 0}}, "HSE06 against r²SCAN": {"on_each_member's_sign": {"agree": 2, "disagree": 0}, "on_each_pair's_order": {"agree": 1, "disagree": 0}, "mean_difference": 0.04, "mean_absolute_difference_as_percent_of_the_mean_size": 8.2, "mean_absolute_difference_in_changes_between_members_as_percent_of_their_mean_size": 8.7}, "PBEsol against r²SCAN": {"on_each_member's_sign": {"agree": 2, "disagree": 0}, "on_each_pair's_order": {"agree": 1, "disagree": 0}, "mean_difference": -0.055, "mean_absolute_difference_as_percent_of_the_mean_size": 11.2, "mean_absolute_difference_in_changes_between_members_as_percent_of_their_mean_size": 10.9}}}]}